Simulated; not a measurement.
{"formula": "Tl2PbMgBr6", "space_group": "P2_1/c", "property": "Bader charges", "method": {"name": "r²SCAN+rVV10, with Bader's analysis of the density", "program": "our DFT code", "known_error": "In our tests on over 100 crystals, our DFT code's and VASP's mean charges of an element differed by 0.01 e in the median, and by about 0.3 e at most, in perchlorates, where our DFT code's match a calculation with all the electrons."}, "notes": ["A Bader charge is not an oxidation state: in a salt it's usually smaller, and in an alloy it also counts how the atoms share the space.", "Our own script averages the atoms' charges, and gives any maximum of the density on a bond between two like atoms of a non-metal or metalloid to those atoms.", "The values leave out spin–orbit coupling.", "The remaining notes are on the crystal's structure and ground state.", "Without spin–orbit coupling, the gap in r²SCAN+rVV10 of a halide of Tl or Pb is typically about 10% too narrow.", "With spin–orbit coupling a gap in r²SCAN+rVV10 is usually too narrow, so it needn't be nearer the real one than the gap without."], "structure": {"cell": {"a": 7.294, "b": 7.998, "c": 13.013, "beta": 123.42}, "sites": [["Tl", "4e", 0.2144, 0.0908, 0.7514], ["Pb", "2a", 0, 0, 0], ["Mg", "2d", 0.5, 0, 0.5], ["Br", "4e", 0.146, 0.1716, 0.4537], ["Br", "4e", 0.2877, 0.7063, 0.4505], ["Br", "4e", 0.3722, 0.02, 0.2649]], "relaxed_in": "r²SCAN+rVV10", "starting_structure": "a calculated one from the Alexandria database"}, "values": {"mean_charges_e": {"Tl": 0.7, "Pb": 1.21, "Mg": 1.72, "Br": -0.72}, "mean_basin_volumes_Å3": {"Tl": 31.2, "Pb": 24.6, "Mg": 6.0, "Br": 37.3}}, "ground_state": {"method": "r²SCAN+rVV10", "program": "our DFT code", "energy_above_hull_meV_per_atom": 36, "magnetic_order": "none"}, "run_times": {"this_property": ["Our DFT code, r²SCAN+rVV10 single point with Bader charges (20 atoms, 72 k-points): 17 s on 16 vCPUs (Intel Xeon)."]}}